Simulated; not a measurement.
{"formula": "CdZnSi2As4", "space_group": "I-4", "property": "surface energy and band edges", "of": {"face": "(0 0 1)", "terminations": ["half a plane of CdSi, with 2 As at 1.43 Å beneath it as cut", "half a plane of CdSi, with 2 As at 1.43 Å beneath it as cut"]}, "method": {"name": "r²SCAN on a slab, with HSE06 for the band edges that are marked so", "program": "dft", "known_error": "In our tests on ten faces, ionisation energies were on average 0.4 eV off in HSE06 and 0.8 in r²SCAN, and up to 1.1 and 1.7 too low (MgO), and seven faces' affinities 0.3 and 0.4 eV off on average, and up to 0.9 and 1.2; the surface energy is untested."}, "notes": ["The band edges are the crystal's own, and leave out the face's states in the gap, which either side may hold.", "The cut leaves half of one plane on each side, and a face that ends in a whole plane can have very different values.", "The cut breaks 6.0 Cd–As (2.61 Å) and 6.0 Si–As (2.36 Å) bonds per nm², for the two new faces together.", "The slab's two sides end in the same planes, but their atoms may lie differently, so its energy and stress are their means, and any pair of numbers has one for each.", "The slab is bare and stoichiometric. A learned potential (PET-OMat) chose its cut and starting positions, from which r²SCAN relaxed it, with its middle held. A reconstruction may have been missed.", "The remaining notes are on the crystal's structure and ground state.", "The gap in r²SCAN is typically 20 to 30% too narrow, by our tests."], "caution": "Some of these results are doubtful; see the notes after them.", "values": {"mean_surface_energy_J_per_m2": 0.93, "ionisation_energy_eV": [4.66, 4.68], "electron_affinity_eV": [3.36, 3.38], "ionisation_energy_hse06_eV": [4.79, 4.81], "electron_affinity_hse06_eV": [3.1, 3.12], "empty_surface_states_below_conduction_bottom_eV": 0.54, "mean_tensile_surface_stress_averaged_over_directions_N_per_m": 1.5, "outer_atoms_move_out_from_slab_middle_A": [{"Cd": -0.4, "Si": -0.7}, {"Cd": -0.48, "Si": -0.77}]}, "structure": {"cell": {"a": 5.754, "c": 10.965}, "sites": [["Cd", "2a", 0, 0, 0], ["Zn", "2c", 0, 0.5, 0.25], ["Si", "2b", 0, 0, 0.5], ["Si", "2d", 0, 0.5, 0.75], ["As", "8g", 0.2232, 0.2391, 0.63]], "relaxed_in": "r²SCAN", "starting_structure": "a calculated one from the Open Quantum Materials Database", "slab": {"atoms": 64, "thickness_A": 21.9, "surface_cell": {"a": 5.75, "b": 11.51, "gamma": 90.0}}}, "ground_state": {"method": "r²SCAN", "program": "dft", "energy_above_hull_meV_per_atom": 12, "magnetic_order": "none"}, "notes_on_the_results": {"notes": ["Relaxing forms new As–As bonds of 2.55 Å.", "It moves Si atoms by up to 1.1 Å, so the values are of a face that has rearranged, and may no longer end as it was cut.", "Another cut of this face gives 0.93 J/m², as the mean of its two sides.", "Another cut of this face, which the learned potential puts about as low or lower, wasn't calculated to the end or failed a check."]}, "run_times": {"this_property": ["The learned potential PET-OMat, first guess at the structure, which DFT may not use (8 atoms): 8 s on 4 vCPUs (Intel Xeon).", "The learned potential PET-OMat, screening and relaxations of candidate slabs, 4 runs (at most 128 atoms): from 57 s (1 face) to 4.9 min (14 faces) on 16 vCPUs (AMD EPYC), summing to 9.0 min.", "r²SCAN single point, 20 runs: from 17 s (16 atoms, 105 k-points) to 2.6 min (64 atoms, 49 k-points, cell with vacuum) on 16 vCPUs (AMD EPYC), summing to 18 min.", "r²SCAN single point, 9 runs: from 10 s (8 atoms, 54 k-points) to 51 s (32 atoms, 8 k-points, cell with vacuum) on 4 vCPUs (AMD EPYC), summing to 3.8 min.", "r²SCAN relaxation in a fixed cell, 8 runs (cell with vacuum): from 23 s (32 atoms, 6 k-points, 5 steps) to 95 s (64 atoms, 8 k-points, 7 steps) on 16 vCPUs (AMD EPYC), summing to 6.8 min.", "r²SCAN single point with band energies, 4 runs (cell with vacuum): from 61 s (40 atoms, 9 k-points, bands at 20 k-points) to 3.1 min (64 atoms, 15 k-points, bands at 22 k-points) on 16 vCPUs (AMD EPYC), summing to 8.3 min.", "r²SCAN single point with band energies, 2 runs (8 atoms, bands at 1 k-point): 8 s (75 k-points) and 8 s (4×4×4 k-mesh) on 4 vCPUs (AMD EPYC).", "HSE06 single point with band energies (8 atoms, 75 k-points, bands at 4 k-points): 33 s on 16 vCPUs (AMD EPYC).", "HSE06 single point, 4 runs (cell with vacuum): from 27 s (24 atoms, 4 k-points) to 3.4 min (48 atoms, 6 k-points) on 16 vCPUs (AMD EPYC), summing to 8.7 min.", "Together these used 14 vCPU-hours.", "These runs were for 7 cuts of its faces together."]}}